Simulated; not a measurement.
{"formula": "YNi2Si2", "space_group": "I4/mmm", "property": "phonon-limited electrical resistivity", "method": {"name": "Harmonic phonons and their coupling to the electrons by linear response in r²SCAN, without spin–orbit coupling, and then the Boltzmann equation, whose result our own script scales to the converged plasma energy", "program": "dft", "known_error": "In our tests it gave 0.35 to 1.6 times the measured resistivities of 37 compounds, and typically 0.85 times."}, "notes": ["The mesh of phonons stands for a supercell 11 Å wide. The electrons' smearing of 0.4 eV, with which the phonons were calculated, can hide a weak charge-density wave. For the sums over the Fermi surface, the phonons and their coupling were interpolated onto a much denser mesh.", "The resistivity that is given without an axis is the inverse of the conductivity's mean over directions, the mean free path is a mean too, and the plasma energy a root mean square.", "Spin fluctuations are left out, and if they are strong here they would add to the resistivity.", "In our tests on 20 superconductors, λ in r²SCAN was typically 1.5 times the value inferred from experiment."], "caution": "Some of these results are doubtful; see the notes after them.", "structure": {"cell": {"a": 3.946, "c": 9.499}, "sites": [["Y", "2a", 0, 0, 0], ["Ni", "4d", 0, 0.5, 0.25], ["Si", "4e", 0, 0, 0.3719]], "relaxed_in": "r²SCAN", "starting_structure": "a measured one from the Crystallography Open Database"}, "values": {"resistivity_300K_microohm_cm": 17, "resistivity_by_axis_300K_microohm_cm": {"a": 21, "c": 12}, "resistivity_rise_300K_percent_per_K": 0.38, "resistivity_77K_microohm_cm": 2.2, "resistivity_of_8nm_wire_along_best_of_three_axes_300K_microohm_cm": 19, "current_weighted_mean_free_path_300K_nm": 7.3, "drude_lifetime_300K_fs": 11, "electronic_thermal_conductivity_by_wiedemann_franz_300K_W_per_m_K": 44, "plasma_energy_eV": 5.1, "plasma_energy_by_axis_eV": {"a": 4.6, "c": 5.9}, "root_mean_square_fermi_speed_1e6_m_per_s": 0.48, "states_of_both_spins_at_fermi_level_per_eV_per_atom": 0.65, "electron_phonon_coupling_lambda": 0.38, "transport_electron_phonon_coupling": 0.43, "phonon_energy_below_which_half_of_the_transport_coupling_lies_meV": 19, "phonon_energy_below_which_half_of_the_resistivity_at_77K_lies_meV": 17}, "ground_state": {"method": "r²SCAN", "program": "dft", "energy_above_hull_meV_per_atom": 0, "magnetic_order": "none"}, "notes_on_the_results": {"notes": ["The density of states is averaged over much less than 0.1 eV, and a mean over that range differs from it.", "In μΩ cm, the resistivity is 1207 times the transport coupling, λ_tr, over the square of the plasma energy in eV, times 0.93 for how fully 300 K excites the phonons, and times 0.90 for the rest: the current favours the states that scatter least, and the bands change within kT of the Fermi level. The rise with temperature and the value at 77 K are by Ziman's formula, which at 77 K lay 10 to 80% above the full Boltzmann equation in our tests.", "The wire is a square one along c, the best of three directions at right angles, whose walls scatter every electron diffusely. Wires in other directions may differ: in our two tests on cubic metals, they gave up to 7% more in NiAl, and about twice as much in ReO₃.", "The mean free path isn't scaled to the converged plasma energy, and its convergence with the mesh for the Fermi surface wasn't checked. With an eighth of the points on the mesh for the Fermi surface, the resistivity comes out within 1%, and the wire's differs by 1%. The full mesh's density of states is within 3% of the converged one. The phonons' own mesh wasn't refined. At q = (0.5, 0, 0.5) in the reciprocal axes of the cell that is given, where a distortion would double the primitive cell, the phonons are merely interpolated, so an instability there could be missed."]}, "run_times": {"this_property": ["r²SCAN single point, 2 runs (5 atoms): 6 s (128 k-points) and 6 s (1,200 k-points) on 4 vCPUs (AMD EPYC).", "r²SCAN relaxation (5 atoms, 512 k-points, 5 steps): 8 s on 4 vCPUs (AMD EPYC).", "r²SCAN DFPT electron–phonon coupling with its ground state, Boltzmann resistivity and Eliashberg equations (5 atoms, 432 k-points, 16-point q-mesh, 8,192-point fine k- and q-mesh): 35 min on 16 vCPUs (AMD EPYC).", "Together these used 9.5 vCPU-hours."]}}